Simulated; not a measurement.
{"material": "amorphous B₆₀N₃₂Si₈ at 2.116 g/cm³", "family": "covalent amorphous films", "design": {"base": "B", "second": "Si", "second_percent": 8, "third": "N", "third_percent": 32, "fourth": null, "fourth_percent": 0, "packing": 70}, "nominal_atomic_percent": {"B": 60.0, "N": 32.0, "Si": 8.0}, "method": "One cell of this glass, which learned potentials quenched from the melt and DFT then relaxed. One cell's values scatter about the glass's. Springs hindered gas molecules from forming while it was hot, and where there is Si they also hinder any O from bonding to C or H. The density is an input. So fast a quench leaves far more dangling bonds than a real film has, and the composition may really crystallise or unmix. VASP then calculated the cells in r²SCAN+rVV10 at one k-point, without spin. A cell counts as relaxed if no force is over 0.15 eV/Å. A learned potential proposes how the ions follow a strain or a field, and directions in which it slides are pinned. That can leave one cell's modulus a fifth too high. The moduli are Voigt's averages, an upper bound. Neighbours are counted within 0.4 Å of the sum of their covalent radii but not across four-membered rings, and their means are over the atoms other than hydrogen. The mean bond length averages each kind of bond's median, and leaves out bonds to hydrogen. The formation energy is from the elements' crystals and molecules, whose runs had their own cutoff and k-meshes, with no correction. The electrons' responses are plain r²SCAN's. The spectrum is of independent electrons on a finer mesh, with the empty bands raised by HSE06's shift. The index is at 633 nm, from ε∞ in a finite field, with that spectrum's dispersion. A defect's absorption can pull a cell's index below √ε∞.", "check_against_measurements": {"summary": "Against measurements on deposited films, at their measured densities, this method's mean error, and its root-mean-square error in a change, were: Young's modulus 15% high and 31% (9 cases, and 4 with no value); index 31% high and 76% (10 cases, and 7 with no value); dielectric constant κ 4% low and 23% (13 cases, and 1 with no value). Over amorphous materials of all sorts, they were 1% high and 2% for 50 bond lengths, and 1% high and 13% for 53 coordination numbers. The index did no better than predicting no change. No formation energy or thermal conductivity was compared.", "properties": {"Young's modulus": {"bar": "missed, with an error in a change of 31%, against a bar of 22% and 143% for predicting no change", "least_change_taken_as_resolved": "37%"}, "dielectric constant κ": {"bar": "missed, with an error in a change of 23%, against a bar of 15% and 40% for predicting no change", "least_change_taken_as_resolved": "27%"}, "mean bond length": {"bar": "missed, with an error in a change of 2.7% among films, against a bar of 2% and 22% for predicting no change", "least_change_taken_as_resolved": "4%"}, "mean coordination number": {"bar": "missed, with an error in a change of 13% (15% among films), against a bar of 10% and 69% for predicting no change", "least_change_taken_as_resolved": "17%"}}, "failed": {"refractive index": "an error in a change of 76%, against a bar of 3.5% and 18% for predicting no change"}}, "atoms_in_the_cell": {"B": 60, "N": 32, "Si": 8}, "density_g_per_cm3": 2.116, "youngs_modulus_gpa": 161.817, "mean_coordination": 3.72, "mean_bond_length_angstrom": 1.671, "formation_energy_ev_per_atom": -0.403, "pressure_gpa": -2.104, "bulk_modulus_gpa": 107.347, "shear_modulus_gpa": 64.791, "hse06_gap_between_levels_at_gamma_ev": 0.586, "failures": ["It gave no response to a field. Its Born charges missed their sum rule by over 0.1 e an atom, as a stalled run's can, and it is left out."], "structure_from_the_learned_potential": {"cubic_cell_side_angstrom": 10.122, "positions_angstrom": {"B": [[0.731, 9.274, 2.732], [0.933, 4.234, 1.388], [3.242, 4.614, 9.163], [1.595, 8.485, 0.493], [7.571, 2.323, 2.831], [2.275, 4.792, 2.079], [0.338, 8.003, 8.489], [8.1, 9.174, 7.721], [4.338, 7.198, 0.824], [9.533, 8.013, 6.272], [2.629, 7.155, 0.327], [5.636, 6.184, 7.72], [8.407, 3.868, 0.167], [7.462, 5.804, 0.52], [2.946, 9.864, 1.395], [4.099, 3.847, 5.127], [3.78, 7.246, 9.093], [0.068, 3.681, 10.065], [0.392, 3.373, 8.455], [2.214, 5.347, 0.407], [9.462, 3.534, 1.526], [7.953, 5.077, 9.161], [2.08, 0.749, 4.392], [5.633, 5.856, 0.532], [6.492, 5.834, 9.212], [8.872, 7.872, 1.486], [6.199, 0.325, 4.015], [8.385, 1.223, 6.214], [4.3, 9.6, 3.562], [4.835, 5.517, 9.175], [3.147, 0.382, 9.972], [4.207, 1.228, 5.322], [6.32, 10.063, 6.29], [7.224, 8.838, 10.006], [6.549, 3.681, 2.828], [4.155, 9.699, 9.039], [0.807, 4.324, 6.82], [5.788, 8.119, 7.818], [5.035, 8.699, 1.365], [8.013, 5.969, 2.9], [3.749, 5.822, 7.982], [0.452, 5.946, 7.172], [5.838, 6.048, 3.454], [3.203, 6.122, 1.639], [2.218, 6.299, 8.984], [9.285, 7.872, 3.871], [3.071, 2.439, 5.841], [10.024, 10.002, 4.902], [6.908, 0.388, 1.537], [8.592, 3.688, 5.936], [3.379, 2.941, 9.575], [0.439, 2.222, 5.512], [0.498, 1.907, 9.466], [9.656, 9.667, 10.002], [9.23, 4.295, 8.769], [8.829, 5.988, 5.307], [4.912, 6.189, 2.057], [6.323, 2.558, 5.707], [5.688, 8.09, 5.104], [2.16, 1.605, 9.493]], "N": [[5.64, 9.105, 4.003], [7.967, 4.948, 5.804], [5.766, 8.718, 6.394], [4.461, 8.457, 8.556], [5.545, 3.759, 5.584], [6.901, 0.923, 2.926], [5.746, 1.122, 5.386], [1.631, 9.354, 1.667], [8.597, 8.818, 0.407], [5.171, 3.385, 2.39], [10.064, 3.526, 5.87], [7.017, 8.691, 8.603], [9.437, 8.591, 7.597], [8.711, 6.56, 4.007], [9.376, 8.711, 5.038], [7.737, 2.506, 6.014], [0.967, 10.049, 3.931], [0.681, 8.825, 9.606], [3.501, 0.364, 4.417], [8.859, 2.367, 2.208], [9.769, 6.602, 6.202], [9.7, 8.361, 2.602], [9.529, 0.962, 9.839], [8.159, 6.581, 1.59], [5.816, 6.649, 4.802], [9.693, 1.06, 5.649], [1.023, 6.755, 8.221], [7.631, 0.129, 6.806], [6.917, 5.021, 3.173], [6.275, 9.284, 0.964], [1.811, 1.942, 5.155], [4.075, 9.451, 2.199]], "Si": [[6.265, 5.354, 5.993], [5.037, 1.56, 9.283], [8.188, 1.748, 0.576], [3.945, 4.443, 3.11], [4.483, 2.334, 1.23], [2.184, 2.571, 1.187], [2.889, 4.833, 6.383], [2.331, 2.89, 7.847]]}}, "structure_relaxed_by_dft": {"cubic_cell_side_angstrom": 10.122, "positions_angstrom": {"B": [[0.796, 9.287, 2.674], [0.835, 4.323, 1.306], [3.172, 4.589, 9.202], [1.659, 8.521, 0.433], [7.574, 2.323, 2.912], [2.257, 4.624, 2.003], [0.343, 7.987, 8.487], [8.149, 9.213, 7.7], [4.359, 7.289, 0.897], [9.568, 7.997, 6.248], [2.661, 7.159, 0.311], [5.64, 5.802, 7.753], [8.352, 3.812, 0.188], [7.322, 5.802, 0.575], [2.97, 10.027, 1.35], [4.154, 3.763, 5.093], [3.844, 7.168, 9.126], [0.031, 3.702, 10.033], [0.364, 3.402, 8.463], [2.121, 5.405, 0.443], [9.388, 3.593, 1.591], [7.858, 4.994, 9.179], [2.095, 0.772, 4.389], [5.533, 5.922, 0.497], [6.482, 5.896, 9.155], [8.885, 7.865, 1.468], [6.207, 0.294, 4.032], [8.426, 1.225, 6.165], [4.299, 9.648, 3.555], [4.848, 5.343, 9.208], [3.207, 0.445, 9.868], [4.227, 1.261, 5.327], [6.36, 10.102, 6.294], [7.237, 8.928, 10.043], [6.519, 3.668, 2.885], [4.028, 9.567, 9.05], [0.778, 4.287, 6.803], [5.826, 8.435, 7.878], [5.015, 8.806, 1.345], [7.997, 5.969, 2.901], [3.817, 5.646, 7.988], [0.432, 5.896, 7.203], [5.803, 6.071, 3.459], [3.261, 5.99, 1.566], [2.19, 6.249, 9.032], [9.356, 7.845, 3.835], [3.064, 2.482, 5.864], [10.062, 9.995, 4.864], [6.937, 0.414, 1.586], [8.603, 3.683, 5.899], [3.352, 2.914, 9.583], [0.444, 2.24, 5.451], [0.498, 1.904, 9.604], [9.679, 9.67, 10.027], [9.106, 4.169, 8.758], [8.858, 5.98, 5.287], [4.85, 6.144, 2.104], [6.364, 2.534, 5.678], [5.677, 8.096, 5.133], [2.154, 1.599, 9.445]], "N": [[5.614, 9.09, 4.013], [7.976, 4.95, 5.773], [5.789, 8.752, 6.427], [4.499, 8.377, 8.565], [5.571, 3.726, 5.521], [6.922, 0.918, 2.977], [5.759, 1.12, 5.415], [1.673, 9.447, 1.592], [8.607, 8.814, 0.398], [5.14, 3.315, 2.444], [10.062, 3.533, 5.812], [7.025, 8.833, 8.617], [9.434, 8.554, 7.584], [8.725, 6.558, 3.987], [9.432, 8.695, 5.007], [7.759, 2.5, 5.986], [1.009, 10.057, 3.896], [0.69, 8.832, 9.584], [3.519, 0.392, 4.443], [8.862, 2.427, 2.301], [9.79, 6.576, 6.201], [9.781, 8.321, 2.559], [9.529, 0.987, 9.924], [8.121, 6.588, 1.575], [5.807, 6.65, 4.829], [9.722, 1.058, 5.599], [1.034, 6.721, 8.23], [7.684, 0.14, 6.769], [6.879, 5.035, 3.169], [6.288, 9.347, 0.976], [1.825, 1.976, 5.14], [4.106, 9.641, 2.177]], "Si": [[6.295, 5.316, 5.935], [5.068, 1.643, 9.283], [8.177, 1.782, 0.654], [3.911, 4.418, 3.103], [4.499, 2.22, 1.297], [2.15, 2.586, 1.182], [2.836, 4.763, 6.31], [2.307, 2.952, 7.849]]}}, "run_times": ["melt and quenches on learned NEPs in LAMMPS, and an anneal on PET-MAD-S 1.6, 6 runs (100 atoms): 2,876 to 5,969 s each on 4 vCPUs (AMD EPYC, Intel Xeon).", "r²SCAN+rVV10 relaxation in VASP, 4 runs (100 atoms): 444 to 1,434 s each on 16 vCPUs (AMD EPYC, Intel Xeon).", "r²SCAN response to a field in VASP, 3 runs (100 atoms): 1,448 to 3,597 s each on 16 vCPUs (AMD EPYC).", "a step, with no result, 4 runs: 340 to 7,291 s each on 16 vCPUs (AMD EPYC, Intel Xeon).", "r²SCAN+rVV10 elastic constants in VASP, 3 runs (100 atoms): 669 to 1,071 s each on 16 vCPUs (AMD EPYC, Intel Xeon).", "HSE06 levels in VASP, 4 runs (100 atoms): 78 to 95 s each on 16 vCPUs (AMD EPYC, Intel Xeon).", "r²SCAN optical spectrum in VASP, 4 runs (100 atoms): 233 to 400 s each on 16 vCPUs (AMD EPYC, Intel Xeon).", "r²SCAN response to a field in VASP, with no result: 59 s on 16 vCPUs (Intel Xeon).", "r²SCAN+rVV10 elastic constants in VASP, with no result: 235 s on 16 vCPUs (Intel Xeon)."]}